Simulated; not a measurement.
{"series": "Grain boundaries in TiO2 (rutile): twins by 180° about the boundary's normal", "what_changes": "the plane", "about": "These values are gathered from the members' own records, and the series may have further members that aren't given here. A pair of members is compared in the methods that have both. The methods disagree on it if two put it in opposite orders, each by more than any stated margin, and it's otherwise too close to tell if one is within that margin. Signs are counted likewise. A percentage is null where the mean size is within the margin. Agreement between methods doesn't show that they're right.", "quantities": [{"quantity": "the boundary's energy, in J/m²"}, {"quantity": "the work of separation, in J/m²"}, {"quantity": "the excess volume, in Å³/Å²", "methods_and_checks": [{"for": ["(101)[010] symmetric tilt boundary", "(111)[1-10] symmetric tilt boundary", "(201)[010] symmetric tilt boundary", "(211) twin boundary", "(221)[1-10] symmetric tilt boundary", "(102)[010] symmetric tilt boundary", "(301)[010] symmetric tilt boundary", "(112)[1-10] symmetric tilt boundary", "(311) twin boundary", "Σ13 (320)[001] symmetric tilt boundary", "(212) twin boundary", "(321) twin boundary", "(401)[010] symmetric tilt boundary", "(302)[010] symmetric tilt boundary"], "about": "DFT at 0 K in the DFT code, on the lowest form that a search with potentials found, but for any that was set aside. r²SCAN relaxed it, and HSE06 and PBEsol are single points, scaled to their own bulk volumes. The boundary has the crystal's own composition. The parted faces keep the boundary's repeat, with no larger reconstruction, and may keep part of the boundary. A larger repeat or a further search may find a weaker cut. Too few measurements could be compared to pass or fail our energies of oxides' boundaries. The mean error of r²SCAN was 0.83 J/m² for 2 loosely measured polycrystals, MgO and Al₂O₃ (45% of their size). Two or three ordered boundaries stood for each."}, {"for": ["Σ5 (210)[001] symmetric tilt boundary", "Σ5 (310)[001] symmetric tilt boundary", "Σ17 (410)[001] symmetric tilt boundary", "(411) twin boundary"], "about": "DFT at 0 K in the DFT code, on the lowest form that a search with potentials found, but for any that was set aside. r²SCAN relaxed it, and HSE06 and PBEsol are single points, scaled to their own bulk volumes. The boundary has the crystal's own composition. The parted faces keep the boundary's repeat, or a small multiple of it, with no larger reconstruction, and may keep part of the boundary. A larger repeat or a further search may find a weaker cut. Too few measurements could be compared to pass or fail our energies of oxides' boundaries. The mean error of r²SCAN was 0.83 J/m² for 2 loosely measured polycrystals, MgO and Al₂O₃ (45% of their size). Two or three ordered boundaries stood for each."}], "members": [{"member": "(101)[010] symmetric tilt boundary", "note": "In our r²SCAN runs a stack of (101) twins, which is the α-PbO₂ structure, lies below rutile, so a boundary can gain by growing it. Wider candidates, which are slabs of another structure, were set aside, though one fell below the perfect crystal.", "r²SCAN": -0.03}, {"member": "(111)[1-10] symmetric tilt boundary", "note": "In our r²SCAN runs a stack of (101) twins, which is the α-PbO₂ structure, lies below rutile, so a boundary can gain by growing it.", "r²SCAN": 0.03}, {"member": "Σ5 (210)[001] symmetric tilt boundary", "note": "In our r²SCAN runs a stack of (101) twins, which is the α-PbO₂ structure, lies below rutile, so a boundary can gain by growing it. Few or none of the search's random starts led straight to this form, so a lower one may well exist.", "r²SCAN": 0.22}, {"member": "(201)[010] symmetric tilt boundary", "note": "In our r²SCAN runs a stack of (101) twins, which is the α-PbO₂ structure, lies below rutile, so a boundary can gain by growing it.", "r²SCAN": 0.63}, {"member": "(211) twin boundary", "note": "In our r²SCAN runs a stack of (101) twins, which is the α-PbO₂ structure, lies below rutile, so a boundary can gain by growing it.", "r²SCAN": -0.02}, {"member": "Σ5 (310)[001] symmetric tilt boundary", "note": "In our r²SCAN runs a stack of (101) twins, which is the α-PbO₂ structure, lies below rutile, so a boundary can gain by growing it.", "r²SCAN": 0.21}, {"member": "(221)[1-10] symmetric tilt boundary", "note": "In our r²SCAN runs a stack of (101) twins, which is the α-PbO₂ structure, lies below rutile, so a boundary can gain by growing it. The grains are distorted even in their middles (an atom's neighbours lie up to 0.14 Å from their places), so the two boundaries interact. ", "r²SCAN": 1.0}, {"member": "(102)[010] symmetric tilt boundary", "note": "In our r²SCAN runs a stack of (101) twins, which is the α-PbO₂ structure, lies below rutile, so a boundary can gain by growing it.", "r²SCAN": 0.1}, {"member": "(301)[010] symmetric tilt boundary", "note": "In our r²SCAN runs a stack of (101) twins, which is the α-PbO₂ structure, lies below rutile, so a boundary can gain by growing it.", "r²SCAN": 0.14}, {"member": "(112)[1-10] symmetric tilt boundary", "note": "In our r²SCAN runs a stack of (101) twins, which is the α-PbO₂ structure, lies below rutile, so a boundary can gain by growing it. ", "r²SCAN": 0.18}, {"member": "(311) twin boundary", "note": "In our r²SCAN runs a stack of (101) twins, which is the α-PbO₂ structure, lies below rutile, so a boundary can gain by growing it. ", "r²SCAN": 0.18}, {"member": "Σ13 (320)[001] symmetric tilt boundary", "note": "In our r²SCAN runs a stack of (101) twins, which is the α-PbO₂ structure, lies below rutile, so a boundary can gain by growing it. The grains are distorted even in their middles (an atom's neighbours lie up to 0.14 Å from their places), so the two boundaries interact. ", "r²SCAN": 0.73}, {"member": "(212) twin boundary", "note": "In our r²SCAN runs a stack of (101) twins, which is the α-PbO₂ structure, lies below rutile, so a boundary can gain by growing it. The grains are distorted even in their middles (an atom's neighbours lie up to 0.13 Å from their places), so the two boundaries interact. ", "r²SCAN": 0.03}, {"member": "(321) twin boundary", "note": "In our r²SCAN runs a stack of (101) twins, which is the α-PbO₂ structure, lies below rutile, so a boundary can gain by growing it. Few or none of the search's random starts led straight to this form, so a lower one may well exist. On average its cut runs about 2 Å to one side of the boundary's plane, so one face may keep most or all of the boundary. The grains are distorted even in their middles (an atom's neighbours lie up to 0.15 Å from their places), so the two boundaries interact. 52% of the cell's atoms fit neither grain, so this is a wide layer, perhaps of another phase, whose energy needn't be a sharp boundary's and may depend on the cell.", "r²SCAN": 0.41}, {"member": "Σ17 (410)[001] symmetric tilt boundary", "note": "In our r²SCAN runs a stack of (101) twins, which is the α-PbO₂ structure, lies below rutile, so a boundary can gain by growing it.", "r²SCAN": 0.87}, {"member": "(401)[010] symmetric tilt boundary", "note": "In our r²SCAN runs a stack of (101) twins, which is the α-PbO₂ structure, lies below rutile, so a boundary can gain by growing it. Few or none of the search's random starts led straight to this form, so a lower one may well exist. The grains are distorted even in their middles (an atom's neighbours lie up to 0.14 Å from their places), so the two boundaries interact. 54% of the cell's atoms fit neither grain, so this is a wide layer, perhaps of another phase, whose energy needn't be a sharp boundary's and may depend on the cell.", "r²SCAN": 0.52}, {"member": "(302)[010] symmetric tilt boundary", "note": "In our r²SCAN runs a stack of (101) twins, which is the α-PbO₂ structure, lies below rutile, so a boundary can gain by growing it. Few or none of the search's random starts led straight to this form, so a lower one may well exist. The grains are distorted even in their middles (an atom's neighbours lie up to 0.13 Å from their places), so the two boundaries interact. 56% of the cell's atoms fit neither grain, so this is a wide layer, perhaps of another phase, whose energy needn't be a sharp boundary's and may depend on the cell.", "r²SCAN": 0.59}, {"member": "(411) twin boundary", "note": "In our r²SCAN runs a stack of (101) twins, which is the α-PbO₂ structure, lies below rutile, so a boundary can gain by growing it. Few or none of the search's random starts led straight to this form, so a lower one may well exist. 54% of the cell's atoms fit neither grain, so this is a wide layer, perhaps of another phase, whose energy needn't be a sharp boundary's and may depend on the cell.", "r²SCAN": 0.43}]}]}